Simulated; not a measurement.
{"fragment": "CH3CH", "formula": "C2H4", "face": "CoSi₂(110)", "about": "Part of a network of reactions for the thermal atomic layer deposition of CoSi2 on itself. The slab was cut from the crystal at rev-vdW-DF2's lattice (a = 5.349 Å), and is 7.6 Å thick, with its lowest 60% of atoms held and Co and Si outermost. In rev-vdW-DF2 its surface energy is 16% above that of the lowest face that was tried, (111), at chemical potentials midway between those of the film's equilibria with its two neighbouring solids. In rev-vdW-DF2's tests of this slab with Cl, CO and an adatom, a finer k-mesh than the energies' moved an energy of adsorption by up to 0.03 eV (1.8%), a wider cell (where the site was the same) by 0.02 eV (1.3%), and more held layers by 0.03 eV (1.8%), where the percentages are of those energies' mean size.", "method": "Plane-wave PAW DFT. rev-vdW-DF2 made the structures and vibrations, from starts that learned potentials proposed, and r²SCAN+rVV10, optB88-vdW and RPBE are single points on those structures. optB88-vdW is close kin to rev-vdW-DF2, so their agreement shows little, and RPBE has no dispersion, so it binds large fragments too weakly. A star marks what is adsorbed. Each fragment is alone in its cell on a clean face, where a film that grows is crowded and rough. Energies are electronic, with no zero-point energy unless they say so. The slab is Co30Si60, with its lowest 54 atoms held, in a cell of 1.21 nm² by 25 Å, with a dipole correction. Its k-mesh is 2×2 shifted for structures and 3×3 shifted for energies, which are extrapolated from a Gaussian smearing of 0.2 eV. Each energy had a search for lower electronic states. rev-vdW-DF2's also tested for a magnet, and the other methods have spin only where it found one. Free molecules and solids were relaxed in rev-vdW-DF2 too, in cells and meshes of their own, and each method has one cutoff for them and the slab. Atoms count as bonded within 1.22 times the sum of their covalent radii plus 0.1 Å, and hollows of different stacking aren't told apart. Wavenumbers are with the slab held still, so by the reduced mass the stretch of a bond to one of its atoms is too low, by up to about half where that atom is much the lighter.", "search": "The learned potential PET-MAD relaxed 40 starts, which were made by docking it at random sites. It then tried 16 changes to the lowest. Another learned potential relaxed 96 more starts. DFT relaxed 2 of the proposed structures.", "known_errors": ["Against 9 binding energies of H, O and small molecules on Ru, Rh and Ir, derived from measurements, the mean absolute error was 0.33 eV (29% of the mean size) in rev-vdW-DF2, 0.49 (43%) in r²SCAN+rVV10, 0.33 (29%) in optB88-vdW and 0.29 (25%) in RPBE. In rev-vdW-DF2, all of them were too strong. RPBE's error is mostly that of NH₃ and two alkanes, which it binds too weakly or not at all. In rev-vdW-DF2, 7 differences between them of over 0.2 eV (0.61 on average) were 25% off, and 100% had the right sign. So rev-vdW-DF2 missed our pass mark (0.2 eV and 25%, with differences under 50% off and 85% right in sign). Trends between faces are barely tested. No measured case had a halogen, a precursor or a large ligand, or was on Mo or a compound.", "A random 75 early fragments were searched again, about three times as hard and from another seed. In rev-vdW-DF2 that found a state over 0.1 eV lower (3% of a mean formation energy) in 6 of them, by at most 0.8 eV. The larger ones among them had had about 50 to 65 starts on PET-MAD, where later ones have 112."], "formation_energy_eV": {"reaction": "2 CH4(g) → CH3CH* + 2 H2(g)", "rev-vdW-DF2": 0.97, "r²SCAN+rVV10": 1.03, "optB88-vdW": 0.93, "RPBE": 1.65, "range": "0.72 eV, 63% of their mean size (0.10 eV without RPBE)", "signs": "agree"}, "in_rev-vdW-DF2": {"bonded": "C to 2 Si", "bonds_to_the_slab_Å": {"C1–Si(s)": [1.93, 1.93]}, "own_bonds_Å": {"C1–H2": 1.1, "C1–C3": 1.52, "C3–H4": 1.1, "C3–H5": 1.1, "C3–H6": 1.1}, "bader_charge_e": -1.17, "bader_charges_e": {"C1": -1.24, "H2": 0.03, "C3": 0.03, "H4": -0.0, "H5": 0.01, "H6": 0.01}, "work_function_eV": {"clean": 5.09, "with_it": 4.85}, "largest_move_of_a_slab_atom_Å": 0.08, "wavenumbers_cm-1": "97 158 196 281 461 466 856 920 1016 1020 1202 1352 1430 1432 2922 2930 2980 2993", "poses_and_their_eV_above_it_on_the_structures_mesh": [["C to 2 Si", 0.0], ["C to 1 Co and 1 Si", 0.24]], "structure_Å": "C1 0.00 0.00 1.36; H2 0.35 -0.99 1.72; C3 -0.33 0.92 2.53; H4 -0.68 1.90 2.19; H5 0.56 1.08 3.17; H6 -1.12 0.48 3.16; Si(s) -1.32 -0.35 0.00; Si(s) 1.25 0.56 0.00"}, "run_times": ["a search for a fragment's poses with the learned potential PET-MAD (96 atoms): 244 s on 16 vCPUs (AMD EPYC).", "relaxations with a learned potential, and not DFT (96 atoms): 10 s on one shared H100.", "rev-vdW-DF2 relaxation of a slab, 3 runs (90 to 96 atoms): 25 to 150 s each on 16 vCPUs (AMD EPYC).", "rev-vdW-DF2 single point on a slab, with a search for lower electronic states, 3 runs (90 to 96 atoms): 59 to 470 s each on 16 vCPUs (AMD EPYC, Intel Xeon).", "r²SCAN+rVV10 single point on a slab, with a search for lower electronic states, 2 runs (90 to 96 atoms): 129 to 132 s each on 16 vCPUs (AMD EPYC).", "optB88-vdW single point on a slab, with a search for lower electronic states, 2 runs (90 to 96 atoms): 107 to 154 s each on 16 vCPUs (Intel Xeon).", "RPBE single point on a slab, with a search for lower electronic states, 2 runs (90 to 96 atoms): 38 to 135 s each on 16 vCPUs (AMD EPYC, Intel Xeon).", "rev-vdW-DF2 force constants of an adsorbate by finite differences in the DFT code (96 atoms): 954 s on 16 vCPUs (AMD EPYC)."]}